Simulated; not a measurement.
{"formula": "Sc2GeSe", "space_group": "R-3m", "property": "plasma frequency and Fermi velocity", "method": {"name": "r²SCAN", "program": "The DFT code and BoltzTraP2 26.3.1", "known_error": "In our tests on 28 metals, its plasma frequencies missed the measured ones by 13% in the median and were mostly too high, most of all in the magnets Fe and FeSn, at 1.7 and 2.6 times the measured."}, "notes": ["BoltzTraP2 interpolated the bands from 663 irreducible k-points. The sums over the Fermi surface are at 300 K, without spin–orbit coupling. The plasma frequency is Drude's, unscreened. All electrons are taken to have one mean free path λ, which isn't calculated. Correlations that make electrons heavier are left out."], "structure": {"cell": {"a": 3.874, "c": 19.297}, "sites": [["Sc", "6c", 0, 0, 0.2547], ["Ge", "3a", 0, 0, 0], ["Se", "3b", 0, 0, 0.5]], "relaxed_in": "r²SCAN", "starting_structure": "a calculated one from the Alexandria database"}, "values": {"plasma_frequency_eV": 2.46, "rms_fermi_velocity_1e5_m_per_s": 5.73, "resistivity_times_mean_free_path_1e-16_ohm_m2": 47.4, "lowest_plasma_frequency_eV": 2.26, "highest_plasma_frequency_eV": 2.56, "resistivity_times_mean_free_path_along_best_axis_1e-16_ohm_m2": 44.4, "resistivity_times_mean_free_path_along_worst_axis_1e-16_ohm_m2": 54.5}, "ground_state": {"method": "r²SCAN", "program": "dft", "energy_above_hull_meV_per_atom": 2, "magnetic_order": "none"}, "notes_on_the_results": {"notes": ["The plasma frequency is 2.56 eV in the ab plane and 2.26 along c, with a root mean square of 2.46.", "The resistivity times λ is 44.4 × 10⁻¹⁶ Ω m² in the ab plane and 54.5 along c, with a harmonic mean of 47.4."]}, "run_times": {"this_property": ["r²SCAN single point with band energies, 5 runs (4 atoms, 500 k-points): from 8 s (bands at 98 k-points) to 20 s (bands at 320 k-points) on 4 vCPUs (AMD EPYC), summing to 62 s.", "BoltzTraP2, band interpolation and Boltzmann transport, 3 runs (4 atoms, 4 bands): from 4 s (98 irreducible k-points) to 7 s (663 irreducible k-points) on 4 vCPUs (Intel Xeon), summing to 17 s.", "Together these used 5.3 vCPU-minutes."]}}